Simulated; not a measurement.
{"formula": "Sc2SiP", "space_group": "Cmcm", "property": "Bader charges", "method": {"name": "r²SCAN, with Bader's analysis of the density", "program": "our DFT code", "known_error": "In our tests on over 100 crystals, our DFT code's and VASP's mean charges of an element differed by 0.01 e in the median, and by about 0.3 e at most, in perchlorates, where our DFT code's match a calculation with all the electrons."}, "notes": ["Sites are numbered by element in the order of the structure's list, and are given only where an element's atoms differ by 0.05 e or more.", "A Bader charge is not an oxidation state: in a salt it's usually smaller, and in an alloy it also counts how the atoms share the space.", "Our own script averages the atoms' charges, and gives any maximum of the density on a bond between two like atoms of a non-metal or metalloid to those atoms.", "Electrons between the atoms, as in an electride, count as an atom's unless the density has a maximum there."], "values": {"mean_charges_e": {"Sc": 1.59, "Si": -1.35, "P": -1.83}, "charges_of_unlike_sites_e": {"Sc1": 1.51, "Sc2": 1.68}, "mean_basin_volumes_Å3": {"Sc": 11.1, "Si": 24.2, "P": 27.9}}, "structure": {"cell": {"a": 3.897, "b": 20.636, "c": 3.7}, "sites": [["Sc", "4c", 0, 0.0653, 0.25], ["Sc", "4c", 0, 0.3139, 0.25], ["Si", "4c", 0, 0.4609, 0.25], ["P", "4c", 0, 0.1877, 0.25]], "relaxed_in": "r²SCAN", "starting_structure": "a calculated one from the Alexandria database"}, "ground_state": {"method": "r²SCAN", "program": "our DFT code", "energy_above_hull_meV_per_atom": 16, "magnetic_order": "none"}, "run_times": {"this_property": ["Our DFT code, r²SCAN single point with Bader charges (8 atoms, 640 k-points): 21 s on 4 vCPUs (AMD EPYC)."]}}